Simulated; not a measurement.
{"formula": "BaMnFeF7", "space_group": "C2/c", "property": "refractive index and optical absorption", "method": {"name": "r²SCAN+U by independent particles, moved to HSE06's gap, without excitons, local fields, phonons or spin–orbit coupling", "program": "dft", "known_error": "We have no test on magnets, and in our tests on 54 other crystals with direct gaps over 1.2 eV, it missed the refractive index measured below the gap by 3% on average."}, "notes": ["In a magnet one shift for all transitions is crude, and those within an ion's own shell, which colour many such crystals, are missing.", "The onsets share the error of HSE06's gap. In our tests on 44 magnetic insulators of 3d metals, HSE06 missed the measured gap, mostly an edge of absorption, by 0.7 eV on average, and was usually too wide.", "Coordinates of k are in the reciprocal axes of the conventional cell.", "The remaining notes are on the crystal's structure and ground state.", "In our tests on five chlorides and bromides, the gap in r²SCAN with a U was up to 1.5 eV too narrow. We have tested no fluoride, whose gap may be several eV too narrow.", "r²SCAN+U can choose the wrong magnetic order, or give one to a crystal that really has none."], "values": {"refractive_index_at_long_wavelengths": 1.59, "electronic_permittivity": 2.54, "refractive_index_at_589_nm": 1.63, "refractive_index_at_589_nm_by_polarisation": {"at 29° from a": 1.6, "at 28° from c": 1.64, "along b": 1.65}, "birefringence_at_long_wavelengths": 0.027, "birefringence_at_589_nm": 0.05, "abbe_number": 13, "onset_of_direct_absorption_at_1_per_μm_eV": 2.81, "onset_above_band_gap_eV": 0.0, "onset_of_direct_absorption_at_10_per_μm_eV": 3.35, "direct_absorption_at_589_nm_per_μm": 0, "efficiency_of_an_ideal_solar_cell_0.5_μm_thick_by_direct_absorption_percent": 4.4}, "structure": {"cell": {"a": 13.796, "b": 5.317, "c": 14.74, "beta": 90.86}, "sites": [["Ba", "8f", 0.1905, 0.4537, 0.121], ["Mn", "4a", 0, 0, 0], ["Mn", "4e", 0, 0.9577, 0.25], ["Fe", "8f", 0.1184, 0.5001, 0.3742], ["F", "8f", 0.008, 0.3785, 0.6607], ["F", "8f", 0.0539, 0.0952, 0.1279], ["F", "8f", 0.0803, 0.3288, 0.4837], ["F", "8f", 0.1201, 0.2123, 0.2957], ["F", "8f", 0.1286, 0.1956, 0.9533], ["F", "8f", 0.1682, 0.2887, 0.7767], ["F", "8f", 0.25, 0.0612, 0.5869]], "relaxed_in": "r²SCAN+U (U = 1.7 eV on Mn and 2.5 eV on Fe)", "starting_structure": "a measured one from the Crystallography Open Database"}, "ground_state": {"method": "r²SCAN+U", "program": "dft", "energy_above_hull_meV_per_atom": 0, "magnetic_order": "ferrimagnetic"}, "notes_on_the_results": {"notes": ["Every transition is moved up by 1.08 eV, which makes the least direct gap 2.81 eV, as in HSE06. That is also its band gap.", "The transition across r²SCAN+U's least direct gap, at the zone-boundary point k = (0.5, 0.5, 0), is weak: its Kane energy 2|p|²/m is 0.03 eV, as a mean over polarisations. That is summed over the 4 transitions within about 0.03 eV of the lowest. No transition at that point up to 3.0 eV higher has a mean Kane energy of 1 eV.", "Some polarisation reaches 1 per μm at 2.81 eV, and at 2.93 eV all of them do, a spread of 0.13 eV. The first polarisation lies at 36° from c and the last at 30° from a, 83° apart.", "Up to 10 eV, the mean ε₂, smoothed, has 5 peaks, of which the lowest in energy and the most prominent are 0.50 at 3.4 eV, 0.52 at 3.9 eV, 0.44 at 4.5 eV and 0.91 at 7.4 eV.", "Sunlight (AM1.5G) offers 3.1 mA/cm² above the band gap of 2.80 eV, of which a film 500 nm thick on a mirror, with no reflection at its front, absorbs 1.9. With only the radiative loss of a perfect absorber with that gap, a film's efficiency would be 4.4%."]}, "run_times": {"this_property": ["HSE06 single point with band energies (40 atoms, 12 k-points, bands at 4 k-points, spin-polarised): 82 s on 32 vCPUs (AMD EPYC).", "r²SCAN+U single point with independent-particle optics, 2 runs (40 atoms, 80 k-points, spin-polarised): 2.5 min (1 k-point for the optics, 116 empty bands) and 18 min (177 empty bands) on 16 vCPUs (AMD EPYC).", "Together these used 6.2 vCPU-hours."]}}